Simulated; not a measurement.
{"formula": "Co3Ni", "space_group": "Pmmn", "property": "magnetic moments under pressure", "method": {"name": "r²SCAN, from cells of slightly less and more volume with the shape and atoms relaxed, at 0 K", "program": "dft", "known_error": "In our tests of r²SCAN on three strongly magnetic metals, the net moment's fall with pressure was within 12% of the measured one in two of them, but three times too small in YFe₂, and in 29 crystals whose d ln m/d ln V was 1 or more, another meta-GGA found no magnetic order in half, and typically differed by a factor of two in the rest."}, "notes": ["The remaining notes are on the crystal's structure and ground state.", "r²SCAN puts the magnetic metals Cr, Fe and Co too low in energy beside many of their compounds, so one that has been made can seem unstable, most of all where that element is among its competing phases.", "r²SCAN can give a metal moments that are too large, or that the real one lacks, and can choose the wrong order."], "caution": "The crystal's structure or ground state is in some doubt; see the notes after the results.", "structure": {"origin_choice": 2, "cell": {"a": 3.999, "b": 4.961, "c": 4.271}, "sites": [["Co", "2a", 0.25, 0.25, 0.17], ["Co", "4e", 0.25, 0.502, 0.6671], ["Ni", "2b", 0.25, 0.75, 0.1691]], "relaxed_in": "r²SCAN", "starting_structure": "a calculated one from the Alexandria database"}, "values": {"log_moment_slope_with_log_volume": 0.56, "hydrostatic_bulk_modulus_GPa": 225}, "ground_state": {"method": "r²SCAN", "program": "dft", "energy_above_hull_meV_per_atom": 6, "magnetic_order": "ferromagnetic"}, "notes_on_the_results": {"notes": ["With 2% less and more volume (steps of 0.02 in ln V), and the shape and atoms relaxed, in the same magnetic order, the pressure changes by +4.72 and −4.27 GPa, which is a bulk modulus of 225 GPa. Each 1% of volume changes a by 0.33%, b by 0.36% and c by 0.31%.", "The integral of the spin density's size, which is 1.79 μB per atom, changes by −1.10% when squeezed and by +1.13% when stretched, so d ln m/d ln V is 0.56. The net moment changes by −0.058 and +0.062 μB per formula unit.", "The remaining notes are on the crystal's structure and ground state.", "The crystal lies 6 meV per atom above another structure of this formula, one from the Materials Project in space group P6_3/mmc."]}, "run_times": {"this_property": ["r²SCAN relaxation in a fixed cell, 6 runs (8 atoms, 1,008 k-points, spin-polarised): from 16 s (1 step) to 29 s (3 steps) on 16 vCPUs (AMD EPYC), summing to 2.4 min."]}}